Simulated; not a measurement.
{"formula": "Ba8PtSi2O14", "space_group": "C2/m", "property": "electric field gradients and quadrupole couplings", "method": {"name": "r²SCAN", "program": "dft", "known_error": "In our tests on 74 crystals, 83 quadrupole couplings of various elements lay typically 10% from the measured ones, and within 25% four times in five, though small ones can be far off."}, "notes": ["The gradients are for atoms at rest. Vzz is the tensor's principal value of largest size. A coupling is the size of eQVzz/h, for the isotope's tabulated quadrupole moment Q (Stone, IAEA, INDC(NDS)-0833, 2021). A site's number counts its element's sites in the structure's order.", "Spin–orbit coupling is left out, which can move the gradients at and beside Pt. In our tests it moved some heavy elements' by next to nothing, and Bi's in Bi₂Se₃ by over half.", "The remaining notes are on the crystal's structure and ground state.", "In our tests on compounds of Rh, Ir, Pd, Pt or Au with oxygen or a halogen, the gap in r²SCAN was typically 30 to 50% narrower than HSE06's, which may itself be too wide."], "values": {"sites": {"Ba1": {"Vzz_1e21_V_per_m2": -13.2, "asymmetry": 0.6, "isotope": "137Ba", "quadrupole_coupling_size_MHz": 75.2, "highest_NQR_line_MHz": 39.8}, "Ba2": {"Vzz_1e21_V_per_m2": -16.0, "asymmetry": 0.53, "isotope": "137Ba", "quadrupole_coupling_size_MHz": 91.1, "highest_NQR_line_MHz": 47.7}, "Ba3": {"Vzz_1e21_V_per_m2": -10.5, "asymmetry": 0.15, "isotope": "137Ba", "quadrupole_coupling_size_MHz": 59.7, "highest_NQR_line_MHz": 30.0}, "Ba4": {"Vzz_1e21_V_per_m2": -7.98, "asymmetry": 0.29, "isotope": "137Ba", "quadrupole_coupling_size_MHz": 45.5, "highest_NQR_line_MHz": 23.1}, "Pt": {"Vzz_1e21_V_per_m2": null}, "Si": {"Vzz_1e21_V_per_m2": -0.61, "asymmetry": 0.46}, "O1": {"Vzz_1e21_V_per_m2": 12.8, "asymmetry": 0.27, "Vzz_axis": "towards a neighbouring Pt", "isotope": "17O", "quadrupole_coupling_size_MHz": 7.94, "highest_NQR_line_MHz": 2.35}, "O2": {"Vzz_1e21_V_per_m2": 3.23, "asymmetry": 0.2, "Vzz_axis": "towards a neighbouring Si", "isotope": "17O", "quadrupole_coupling_size_MHz": 2.0, "highest_NQR_line_MHz": 0.594}, "O3": {"Vzz_1e21_V_per_m2": 3.14, "asymmetry": 0.28, "Vzz_axis": "towards a neighbouring Si", "isotope": "17O", "quadrupole_coupling_size_MHz": 1.94, "highest_NQR_line_MHz": 0.574}, "O4": {"Vzz_1e21_V_per_m2": 11.4, "asymmetry": 0.05, "Vzz_axis": "towards a neighbouring Pt", "isotope": "17O", "quadrupole_coupling_size_MHz": 7.04, "highest_NQR_line_MHz": 2.11}, "O5": {"Vzz_1e21_V_per_m2": 2.66, "asymmetry": 0.11, "Vzz_axis": "towards a neighbouring Si", "isotope": "17O", "quadrupole_coupling_size_MHz": 1.65, "highest_NQR_line_MHz": 0.492}}}, "structure": {"cell": {"a": 20.067, "b": 5.995, "c": 7.517, "beta": 111.21}, "sites": [["Ba", "4i", 0.0942, 0, 0.4643], ["Ba", "4i", 0.1685, 0, 0.991], ["Ba", "4i", 0.3166, 0, 0.7008], ["Ba", "4i", 0.4775, 0, 0.1988], ["Pt", "2a", 0, 0, 0], ["Si", "4i", 0.3301, 0, 0.2913], ["O", "4i", 0.036, 0, 0.7694], ["O", "4i", 0.3296, 0, 0.0738], ["O", "4i", 0.4108, 0, 0.4535], ["O", "8j", 0.0782, 0.2284, 0.1362], ["O", "8j", 0.2114, 0.2764, 0.6779]], "relaxed_in": "r²SCAN", "starting_structure": "a guess, made by putting other elements into another crystal's structure, and relaxing or resizing it with learned potentials"}, "ground_state": {"method": "r²SCAN", "program": "dft", "energy_above_hull_meV_per_atom": 0, "magnetic_order": "none"}, "notes_on_the_results": {"notes": ["In 10²¹ V/m², Vzz comes out as +10.3 (asymmetry 0.03) at Pt. That isn't given as a value, since it's what is left of large parts that cancel, on which our codes have disagreed.", "By Löwdin's projections, O1's p orbital along the axis of Vzz holds 1.46 electrons, and the two across it 1.74 each on average; O2's p orbital along the axis of Vzz holds 1.63 electrons, and the two across it 1.73 each on average; O4's p orbital along the axis of Vzz holds 1.47 electrons, and the two across it 1.74 each on average. These counts move charge from anions to cations, so they compare only between sites with like neighbours, and to about 0.03 electron. In our tests such counts followed large changes of a gradient, but not always those of about 10%.", "The remaining notes are on the crystal's structure and ground state.", "The crystal's relaxation began in space group C2 with 25 atoms in the primitive cell, and ended within 0.03 Å of the higher symmetry of space group C2/m."]}, "run_times": {"this_property": ["r²SCAN single point with electric field gradients (25 atoms, 100 k-points): 16 s on 16 vCPUs (AMD EPYC).", "r²SCAN single point (25 atoms, 100 k-points): 24 s on 16 vCPUs (AMD EPYC).", "Together these used 11 vCPU-minutes."]}}